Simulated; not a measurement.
{"formula": "RhZn3", "space_group": "P6_3/mmc", "property": "relaxed structure and formation energy", "method": {"name": "r²SCAN", "program": "dft", "known_error": "On alloys and other crystals with few anions or none in our tests, it missed measured formation enthalpies by 0.05 eV per atom and volumes by 1.5% on average. Its competing phases and elements may have used any of our builds. Put on one zero, their energies agreed within 0.13 meV per atom in nine of ten, but about one magnetic run in fifty ended in another state."}, "notes": ["A learned potential took the relaxation's first steps, and DFT finished it. No distortion of lower symmetry was looked for, except any that an order of spins or orbitals brings, so the crystal may be unstable against one.", "The hull is built from a list of measured and predicted phases of these elements, in the same method. Most of those were relaxed by a learned potential and then loosely by DFT, which in a few left the potential's cell as it was.", "In our tests the cohesive energies of 22 transition metals missed by 0.4 eV per atom on average, and a compound carries its elements' errors in proportion.", "The states at the Fermi level are averaged over about 0.1 eV.", "The formation energy is relative to fcc Rh and hcp Zn.", "The relaxed crystal is itself among the listed phases, one from the Materials Project."], "structure": {"cell": {"a": 5.357, "c": 4.327}, "sites": [["Rh", "2c", "1/3", "2/3", 0.25], ["Zn", "6h", 0.8313, 0.6626, 0.25]], "relaxed_in": "r²SCAN", "before_relaxation": {"source": "a calculated one from the Alexandria database", "space_group": "P6_3/mmc", "cell": {"a": 5.42, "c": 4.404}, "sites": [["Rh", "2c", "1/3", "2/3", 0.25], ["Zn", "6h", 0.8312, 0.6624, 0.25]]}}, "values": {"formation_energy_eV_per_atom": -0.356, "energy_above_hull_meV_per_atom": 30, "cohesive_energy_eV_per_atom": 2.82, "band_gap_eV": 0.0, "states_at_fermi_level_per_eV_per_atom": 0.36, "unenhanced_sommerfeld_coefficient_mJ_per_K2_per_mol_of_atoms": 0.85, "density_g_per_cm3": 9.24, "volume_Å3_per_atom": 13.44, "magnetic_order": "none", "dimensions_of_bonding": 3, "is_polar": false, "nearest_neighbours_Å": {"Rh–Zn": 2.65, "Zn–Zn": 2.65}, "neighbours": {"Rh": "12 Zn (6 at 2.65 and 6 at 2.68 Å) [anticuboctahedron]", "Zn": "8 Zn (2 at 2.65, 4 at 2.67 and 2 at 2.71 Å) and 4 Rh (2 at 2.65 and 2 at 2.68 Å) [anticuboctahedron]"}, "shortest_distances_of_other_pairs_Å": {"Rh–Rh": 3.77}, "lowest_mixture_of_other_formulas": [{"formula": "Rh2Zn5", "space_group": "Pbam", "share_of_atoms": 0.729, "formation_energy_eV_per_atom": -0.411, "structure_is_by_analogy": true}, {"formula": "Rh2Zn11", "space_group": "I-43m", "share_of_atoms": 0.271, "formation_energy_eV_per_atom": -0.275, "structure_is_from": "the Materials Project"}], "energy_above_that_mixture_meV_per_atom": 18}, "notes_on_the_results": {"notes": ["The crystal lies 30 meV per atom above another structure of this formula, one from Alexandria in space group I4/mmm. That structure has a formation energy of −0.386 eV per atom and 13.4 Å³ per atom, and is listed with 8 atoms in its primitive cell. On its own mesh of k-points, that structure's gap is zero in r²SCAN.", "No lower state came from starting with parallel or opposed spins."]}, "run_times": {"relaxation_and_ground_state": ["The learned potential PET-MAD, first guess at the structure, which DFT may not use (8 atoms): 15 s on 4 vCPUs (AMD EPYC).", "r²SCAN single point, 8 runs (8 atoms): from 5 s (972 k-points) to 20 s (392 k-points, spin-polarised, light settings) on 4 vCPUs, summing to 89 s.", "r²SCAN single point, 4 runs (16 atoms, spin-polarised, light settings): from 14 s (196 k-points) to 19 s (192 k-points) on 16 vCPUs (Intel Xeon), summing to 62 s.", "r²SCAN relaxation (8 atoms, 441 k-points, 5 steps): 17 s on 4 vCPUs (Intel Xeon).", "r²SCAN single point with band energies (8 atoms, 576 k-points, bands at 166 k-points): 14 s on 4 vCPUs (Intel Xeon).", "Together these used 26 vCPU-minutes."]}}